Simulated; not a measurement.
{"formula": "K4U3PuS8", "space_group": "R-3m", "property": "Bader charges", "method": {"name": "r²SCAN+rVV10, with Bader's analysis of the density", "program": "our DFT code", "known_error": "In our tests on over 100 crystals, our DFT code's and VASP's mean charges of an element differed by 0.01 e in the median, and by about 0.3 e at most, in perchlorates, where our DFT code's match a calculation with all the electrons."}, "notes": ["A Bader charge is not an oxidation state: in a salt it's usually smaller, and in an alloy it also counts how the atoms share the space.", "Our own script averages the atoms' charges, and gives any maximum of the density on a bond between two like atoms of a non-metal or metalloid to those atoms.", "Electrons between the atoms, as in an electride, count as an atom's unless the density has a maximum there.", "The values leave out spin–orbit coupling.", "The remaining notes are on the crystal's structure and ground state.", "A partly filled 5f shell has several states in r²SCAN, and a calculation can end in one that is up to 0.1 eV per atom above the lowest, with another gap and another ranking of the magnetic orders.", "The ground state's moments on uranium and plutonium are the spins alone, without the orbital moments that spin–orbit coupling brings. The real moments on uranium and plutonium, and their order, may be quite different, or they may vanish.", "r²SCAN puts the filled 5f levels of uranium and plutonium too high and the empty ones too low, which can close a gap, and then makes its magnetic order unreliable.", "r²SCAN+rVV10 can give a metal moments that are too large, or that the real one lacks, and can choose the wrong order."], "caution": "The crystal's structure or ground state is in some doubt; see the notes after the results.", "structure": {"cell": {"a": 8.174, "c": 22.061}, "sites": [["K", "3a", 0, 0, 0], ["K", "9e", 0.5, 0, 0], ["U", "9d", 0.5, 0, 0.5], ["Pu", "3b", 0, 0, 0.5], ["S", "6c", 0, 0, 0.2368], ["S", "18h", 0.1657, 0.8343, 0.0965]], "relaxed_in": "r²SCAN+rVV10", "starting_structure": "a calculated one from the Alexandria database"}, "values": {"mean_charges_e": {"K": 0.8, "U": 1.94, "Pu": 1.71, "S": -1.34}, "mean_basin_volumes_Å3": {"K": 20.8, "U": 21.3, "Pu": 21.2, "S": 32.2}}, "ground_state": {"method": "r²SCAN+rVV10", "program": "our DFT code", "energy_above_hull_meV_per_atom": 5, "magnetic_order": "ferromagnetic", "kind_of_order_is_decided_in_this_method": false}, "notes_on_the_results": {"notes": ["The remaining notes are on the crystal's structure and ground state.", "The magnetic order is undecided, since the lowest states are too close to rank with confidence.", "Spin–orbit coupling takes the ground state's density of states at the Fermi level from 0.42 to 0.55 per eV per atom."]}, "run_times": {"this_property": ["Our DFT code, r²SCAN+rVV10 single point with Bader charges (16 atoms, 8×8×8 k-mesh, spin-polarised): 4.2 min on 16 vCPUs (Intel Xeon)."]}}